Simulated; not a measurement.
{"formula": "Mn3CrS8", "space_group": "R-3m", "property": "electric field gradients and quadrupole couplings", "method": {"name": "r²SCAN+rVV10", "program": "dft", "known_error": "In our tests on 74 crystals, none a known magnet or with a U, 83 quadrupole couplings lay typically 10% from the measured ones, but small ones can be far off, and in four salts with nearly degenerate d orbitals Fe's Mössbauer splittings were mostly 1.6 to 3 times too large."}, "notes": ["The gradients are for atoms at rest. Vzz is the tensor's principal value of largest size. A coupling is the size of eQVzz/h, for the isotope's tabulated quadrupole moment Q (Stone, IAEA, INDC(NDS)-0833, 2021). A site's number counts its element's sites in the structure's order.", "The remaining notes are on the crystal's structure and ground state.", "Without a U, r²SCAN+rVV10 can turn an insulating sulfide or selenide with moments into a metal, as r²SCAN did GaV₄S₈ in our tests, though most such metals had no gap in HSE06 either.", "r²SCAN+rVV10 can give a metal moments that are too large, or that the real one lacks, and can choose the wrong order."], "caution": "Some of these results are doubtful; see the notes after them.", "structure": {"cell": {"a": 6.585, "c": 17.517}, "sites": [["Mn", "9d", 0.5, 0, 0.5], ["Cr", "3b", 0, 0, 0.5], ["S", "6c", 0, 0, 0.2435], ["S", "18h", 0.1645, 0.8355, 0.0891]], "relaxed_in": "r²SCAN+rVV10", "starting_structure": "a calculated one from the Alexandria database"}, "values": {"sites": {"Mn": {"Vzz_1e21_V_per_m2": -1.61, "asymmetry": 0.55, "isotope": "55Mn", "quadrupole_coupling_size_MHz": 12.8, "highest_NQR_line_MHz": 3.66}, "Cr": {"Vzz_1e21_V_per_m2": 1.87, "asymmetry": 0.96, "isotope": "53Cr", "quadrupole_coupling_size_MHz": 6.79, "highest_NQR_line_MHz": 3.88}, "S1": {"Vzz_1e21_V_per_m2": -4.21, "asymmetry": 0.2, "isotope": "33S", "quadrupole_coupling_size_MHz": 7.07, "highest_NQR_line_MHz": 3.56}, "S2": {"Vzz_1e21_V_per_m2": -6.8, "asymmetry": 0.44, "isotope": "33S", "quadrupole_coupling_size_MHz": 11.4, "highest_NQR_line_MHz": 5.88}}}, "ground_state": {"method": "r²SCAN+rVV10", "program": "dft", "energy_above_hull_meV_per_atom": 36, "magnetic_order": "antiferromagnetic", "kind_of_order_is_decided_in_this_method": false}, "notes_on_the_results": {"notes": ["By Löwdin's projections, Mn's d orbitals hold 5.45 electrons, and dxy + dx²−y² − (dxz + dyz)/2 − dz² is −0.03, with z along the axis of Vzz. These counts move charge from anions to cations, so they compare only between sites with like neighbours, and to about 0.03 electron. A positive imbalance makes Vzz more positive, but uneven p orbitals, which aren't counted, often outweigh it.", "At Cr, S1 and S2, a coarser mesh of k-points may change the gradient by up to a quarter, or by 0.04 × 10²¹ V/m² where it is small.", "The gradients are those of the magnetic state, whose order, uneven filling of the orbitals or slight distortion can give a site a gradient or an asymmetry that the structure's symmetry forbids. Where it makes a site's atoms differ, the largest is given. Vzz runs from −1.61 to +1.25 at Mn, from −4.21 to −3.94 at S1 and from −6.80 to −5.83 at S2. An NQR line leaves out the hyperfine field of that order, which would split it.", "Where the asymmetry is near 1, Vzz's sign and axis say little.", "The remaining notes are on the crystal's structure and ground state.", "The magnetic order is undecided, since the lowest states are too close to rank with confidence.", "In its magnetic order, a distortion strains the crystal by up to 1.0% and shifts atoms by up to 0.06 Å, which is averaged out in the structure that is given.", "The ground state's Fermi level lies about 0.5 eV below a gap of about 0.4 eV, with 4 holes between them for every 48 atoms."]}, "run_times": {"this_property": ["r²SCAN+rVV10 single point with electric field gradients, 2 runs (48 atoms, spin-polarised): 3.0 min (80 k-points) and 5.2 min (128 k-points) on 16 vCPUs (AMD EPYC).", "r²SCAN+rVV10 single point (48 atoms, 128 k-points, spin-polarised): 6.4 min on 16 vCPUs (AMD EPYC).", "Together these used 3.9 vCPU-hours."]}}